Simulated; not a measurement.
{"formula": "TcBr3", "space_group": "Pmmn", "property": "a calculation that gave no result", "of": {"calculation": "a fit to the energies of spin orders", "settings": {"transition": "Néel"}}, "method": {"name": "a fit to the energies of spin orders, for the crystal as relaxed in r²SCAN+rVV10", "program": "The DFT code for the ground state"}, "notes": ["The remaining notes are on the crystal's structure and ground state.", "A real form can lie above another if it is made at high pressure or temperature. DFT can also misrank two forms, as r²SCAN puts rutile above anatase, and hcp Co above bcc.", "Without a U, the gap in r²SCAN+rVV10 of a compound with moments on an open d shell can be several times too narrow.", "r²SCAN+rVV10 can choose the wrong magnetic order, or give one to a crystal that really has none."], "caution": "The crystal's structure or ground state is in some doubt; see the notes after the results.", "structure": {"origin_choice": 2, "cell": {"a": 6.026, "b": 11.197, "c": 6.47}, "sites": [["Tc", "4f", 0.023, 0.25, 0.242], ["Br", "2a", 0.25, 0.25, 0.9167], ["Br", "2b", 0.25, 0.75, 0.4559], ["Br", "4e", 0.25, 0.0869, 0.404], ["Br", "4e", 0.25, 0.599, 0.9086]], "relaxed_in": "r²SCAN+rVV10", "starting_structure": "a measured one from the Crystallography Open Database"}, "ground_state": {"method": "r²SCAN+rVV10", "program": "dft", "energy_above_hull_meV_per_atom": 31, "magnetic_order": "antiferromagnetic"}, "notes_on_the_results": {"notes": ["The calculation in r²SCAN+rVV10 gave no ordering temperature. The couplings were to be fitted to the energies of collinear orders. 14 runs were made, in cells of up to 32 atoms, of which 8 are left out, for moments that changed their sizes or directions. The k-meshes have 24 to 48 points. The order's distortion, which is averaged out of the structure, is left out of these runs too. It lowers the calculated order, so the model can understate that order's stability and its ordering temperature. That leaves too few to fix the couplings, so there are no values. Spins that turn over or change size with their order don't follow a Heisenberg model.", "The remaining notes are on the crystal's structure and ground state.", "Another structure of this formula, one built by analogy with a form of TcCl₃, in space group R-3m, lies 22 meV per atom below the crystal.", "In its magnetic order, a distortion shifts atoms by up to 0.04 Å, which is averaged out in the structure that is given."]}, "run_times": {"this_calculation": ["r²SCAN+rVV10 single point, 22 runs (spin-polarised): from 8 s (16 atoms, 48 k-points) to 26 s (32 atoms, 32 k-points) on 16 vCPUs (AMD EPYC), summing to 6.0 min."]}}